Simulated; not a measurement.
{"formula": "ScSiSe3", "space_group": "R-3", "property": "refractive index and optical absorption", "method": {"name": "r²SCAN+rVV10 by independent particles, moved to HSE06's gap, without excitons, local fields, phonons or spin–orbit coupling", "program": "dft", "known_error": "In our tests on 54 crystals with direct gaps over 1.2 eV, it missed the refractive index measured below the gap by 3% on average, while Abbe numbers were about a quarter too high, and absorption near the edge was often only half the measured."}, "notes": ["Local fields would lower the index and the absorption most for light polarised perpendicular to its layers. In our tests on four layered semiconductors, that index less the one within the layers was 0.2 to 0.6 too high, so a large birefringence may be half the real one, and a small one many times too small or of the wrong sign.", "The onsets share the error of HSE06's gap. In our tests on 150 semiconductors to which it gave 1 to 4 eV, HSE06 missed the measured gap by 0.3 eV on average, and was up to about 1 eV too narrow in ionic ones.", "Coordinates of k are in the reciprocal axes of the conventional cell.", "The remaining notes are on the crystal's structure and ground state.", "The gap in r²SCAN+rVV10 is typically 20 to 30% too narrow, by our tests."], "structure": {"cell": {"a": 6.492, "c": 19.975}, "sites": [["Sc", "6c", 0, 0, 0.1664], ["Si", "6c", 0, 0, 0.4437], ["Se", "18f", -0.0004, 0.34, 0.5857]], "relaxed_in": "r²SCAN+rVV10", "starting_structure": "a guess, made by putting other elements into another crystal's structure, and relaxing or resizing it with learned potentials"}, "values": {"refractive_index_at_long_wavelengths": 2.68, "electronic_permittivity": 7.2, "refractive_index_at_589_nm": 3.07, "refractive_index_at_589_nm_by_polarisation": {"across c": 3.22, "along c": 2.75}, "birefringence_at_long_wavelengths": 0.289, "birefringence_at_589_nm": 0.47, "abbe_number": null, "onset_of_direct_absorption_at_1_per_μm_eV": 2.16, "onset_above_band_gap_eV": 0.13, "onset_of_direct_absorption_at_10_per_μm_eV": 2.95, "direct_absorption_at_589_nm_per_μm": 0, "efficiency_of_an_ideal_solar_cell_0.5_μm_thick_by_direct_absorption_percent": 17.9}, "ground_state": {"method": "r²SCAN+rVV10", "program": "dft", "energy_above_hull_meV_per_atom": 0, "magnetic_order": "none"}, "notes_on_the_results": {"notes": ["Every transition is moved up by 0.57 eV, which makes the least direct gap 2.15 eV, as in HSE06. The band gap in HSE06 is 2.03 eV, and without phonons nothing is absorbed between the two.", "The transition across r²SCAN+rVV10's least direct gap, at a point near k = (0.69, −0.37, 0.14), is weak: its Kane energy 2|p|²/m is 0.02 eV, as a mean over polarisations (0.00 across c and 0.05 along c). The first transition at that point whose mean Kane energy is 1 eV or more lies 1.60 eV higher.", "Up to 9 eV, the mean ε₂, smoothed, has peaks of 1.3 at 2.4 eV, 7.2 at 3.4 eV, 10 at 5.0 eV and 10 at 6.1 eV.", "The mean index rises by 0.1446 from 656 to 486 nm, for an Abbe number of 14.4, which doesn't count, since the crystal absorbs at or near those wavelengths.", "Sunlight (AM1.5G) offers 13.9 mA/cm² above the band gap of 2.03 eV, of which a film 500 nm thick on a mirror, with no reflection at its front, absorbs 11.3. With only the radiative loss of a perfect absorber with that gap, a film's efficiency would be 17.9%."]}, "run_times": {"this_property": ["HSE06 single point with band energies (10 atoms, 81 k-points, bands at 3 k-points): 84 s on 16 vCPUs (AMD EPYC).", "r²SCAN+rVV10 single point with independent-particle optics, 2 runs (10 atoms, 81 k-points): 21 s (1 k-point for the optics, 28 empty bands) and 4.9 min (55 empty bands) on 4 vCPUs (AMD EPYC).", "Together these used 43 vCPU-minutes."]}}